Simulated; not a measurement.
{"formula": "BaAu2F8", "space_group": "I422", "property": "band gap", "method": {"name": "HSE06, without phonons or spin–orbit coupling, but for the values that name the coupling", "program": "dft", "known_error": "In our one test on a compound with trivalent Cu, Ag or Au, the mixed-valent AgO, HSE06's gap was a few tenths of an eV narrower than the measured one, though it often overstates other metals' gaps between d levels."}, "notes": ["If this gap lies between the filled and the empty d levels of Au, excitations within that shell can absorb light far below it.", "The change that spin–orbit coupling makes to the gap is from HSE06 made self-consistent with it.", "Coordinates of k are in the reciprocal axes of the conventional cell."], "caution": "The crystal's structure or ground state is in some doubt; see the notes after the results.", "values": {"band_gap_eV": 4.53, "gap_type": "indirect", "valence_top_at": "zone-boundary point k = (0, 0, 1)", "conduction_bottom_at": "zone-boundary point k = (0.5, 0.5, 0)", "least_direct_gap_eV": 4.59, "least_direct_gap_at": "zone-boundary point k = (0.5, 0.5, 0)", "band_gap_with_spin_orbit_eV": 4.45, "least_direct_gap_with_spin_orbit_eV": 4.49}, "structure": {"cell": {"a": 5.823, "c": 11.927}, "sites": [["Ba", "2a", 0, 0, 0], ["Au", "4d", 0, 0.5, 0.25], ["F", "16k", 0.163, 0.3303, 0.8643]], "relaxed_in": "r²SCAN", "starting_structure": "a calculated one from the Alexandria database"}, "ground_state": {"method": "r²SCAN", "program": "dft", "energy_above_hull_meV_per_atom": 23, "band_gap_eV": 2.89, "band_gap_with_spin_orbit_eV": 2.78, "magnetic_order": "none"}, "notes_on_the_results": {"notes": ["In hindsight, the test on AgO probably shows no error of HSE06's.", "The remaining notes are on the crystal's structure and ground state.", "The crystal lies 23 meV per atom above another structure of this formula, a measured one (COD 1510360) in space group I-4."]}, "run_times": {"this_property": ["HSE06 single point with band energies, 2 runs (11 atoms): 6 s (16 k-points, bands at 1 k-point) and 25 s (75 k-points, bands at 6 k-points) on 16 vCPUs (AMD EPYC).", "HSE06+SOC single point with band energies (11 atoms, 16 k-points, bands at 1 k-point): 41 s on 16 vCPUs (AMD EPYC).", "Together these used 19 vCPU-minutes."]}}